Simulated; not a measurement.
{"formula": "Ag2HgSnSe4", "space_group": "Pmn2_1", "property": "barrier to an atom's migration", "of": {"atom": "Ag", "mechanism": "vacancy", "path": "the easiest that leads in all three directions"}, "method": {"name": "r²SCAN+rVV10 in a supercell, on paths from nudged elastic bands in the learned potential PET-MAD", "program": "The DFT code, with UPET 0.3.1 and ASE 3.30 for the paths", "known_error": "For vacancies in eight pure metals in our tests, plain r²SCAN missed measured barriers by 0.12 eV on average."}, "notes": ["The barrier is the least energy, above the lowest form of one isolated vacancy, at which the hops that were found join into one network in three directions. The energy to make the vacancy, its binding to other defects, and zero-point motion are left out.", "The supercell has 64 atoms and repeats every 13.3 Å, with the crystal's lattice held. The vacancy is neutral, since the crystal comes out as a metal. If the real one has a gap, its vacancy may be charged, and have another barrier.", "The search follows a limited number of forms and hops, and can miss a lower path.", "Fixed settings of the search for hops, unless a run says otherwise: BFGS relaxes the defect's forms to 0.015 eV/Å or for 150 steps, whichever comes first. Each hop is first relaxed halfway along, in up to 5 of the roomiest ways past the atoms in between. Only hops that may bear on a barrier, and a few more, get a band, by one of those ways. Another way gets one only if its middle lies below that band's top, so a lower way can be missed. A band starts with 5 to 9 images between its ends, and has springs of 1 eV/Å² and the improved tangent. FIRE moves it to 0.3 eV/Å or for 25 steps, and then, with its top image climbing and looser limits for the others, to 0.04 eV/Å or for 80 steps. A band that passes a resting place is split there. A top image that hasn't settled is then moved on its own, by BFGS. A hop is given up if its ends relax to other places, if over 0.12 eV/Å is left on its top image, or if an atom jumps over 2.2 Å between images. In a larger cell BFGS relaxes each form and saddle to 0.01 eV/Å or for 110 steps, with a saddle kept from moving along its unstable mode, or along its band if none is found. It counts as lost there if its fastest atom's distance to one of its 4 nearest neighbours changes by over 0.3 Å. Any band still running 120 minutes into the search is stopped, and so is any relaxation at 180 minutes.", "Fixed settings of the denser bands in PET-MAD: up to 12 hops that still have no saddle, and may decide the easiest path or the barrier that was asked for, get such bands from two starts, and keep the lower. Those have 7 to 35 images between their ends, whatever number the run has set, and springs of 5 eV/Å². FIRE moves them whole for up to 250 steps, and only then do their top images climb, by BFGS. They are given up 220 minutes into the search, and in this potential the search's other two limits on time are 180 minutes longer than usual.", "Fixed settings of DFT's correction of a hop: it takes up to 10 quasi-Newton steps, which start from the potential's force constants and move no atom over 0.2 Å. They end once the next is predicted to change the energy by under 0.02 eV, or 0.06 after the last that is allowed, and that change is added. A saddle whose first forces reach 0.15 eV/Å (rms) is also tested by a step off it, if any step is left.", "The values leave out spin–orbit coupling.", "The remaining notes are on the crystal's structure and ground state.", "r²SCAN+rVV10 puts Cu's and Ag's filled d levels too high, so such a compound's gap is typically 0.6 to 1.1 eV too narrow, and can close."], "caution": "Some of these results are doubtful; see the notes after them.", "values": {"barrier_in_all_three_directions_by_its_own_sites_alone_eV": 0.87, "hops_calculated_in_DFT": [{"between": "two Ag sites", "length_Å": 5.94, "saddle_above_the_lowest_form_eV": 0.87}], "neighbours_of_the_moving_atom": {"at_the_limiting_saddle": "3 Se at 2.63 to 2.84 Å and 2 Hg at 2.96 to 3.02 Å", "nearest_other_atom_there": "Sn at 3.08 Å", "nearest_Se_there_had_they_not_moved": "2.43 to 3.02 Å", "nearest_Se_when_it_is_on_its_lattice_site": "4 at 2.60 to 2.67 Å"}, "by_the_learned_potential_alone": {"barrier_in_all_three_directions_by_its_own_sites_alone_without_size_correction_eV": 0.91, "energies_along_the_limiting_hop_without_size_correction_eV": [0.0, 0.08, 0.26, 0.53, 0.84, 0.91, 0.8, 0.66, 0.41, 0.15, 0.0], "limiting_hop_bows_by_Å": 0.4}}, "structure": {"cell": {"a": 8.386, "b": 7.45, "c": 7.073}, "sites": [["Ag", "4b", 0.2438, 0.1794, 0], ["Hg", "2a", 0, 0.3518, 0.4695], ["Sn", "2a", 0, 0.6678, 0.9791], ["Se", "2a", 0, 0.3489, 0.8529], ["Se", "2a", 0, 0.6828, 0.3408], ["Se", "4b", 0.2554, 0.1562, 0.3665]], "relaxed_in": "r²SCAN+rVV10", "starting_structure": "a measured one from the Crystallography Open Database"}, "ground_state": {"method": "r²SCAN+rVV10", "program": "dft", "energy_above_hull_meV_per_atom": 14, "magnetic_order": "none"}, "notes_on_the_results": {"notes": ["Only hops between Ag's own sites were tried, and the limiting one is 5.94 Å long, while Hg has like sites 4.11 Å from them. A path by way of those is probably lower, so this needn't be Ag's real barrier. In three zinc-blende alloys, an ion's barrier by such long hops was 1.7 to 2.3 times that by short ones, at a composition where it had most of the sites.", "The potential's own figures and the neighbours at the saddle come from structures that the learned potential PET-MAD relaxed and DFT didn't. The potential was trained on r²SCAN.", "For the vacancy and the saddle, DFT's energy is that of a structure which the potential relaxed and DFT didn't, since DFT's forces on it were already small. The path also needs 2 other kinds of hop, with lower saddles, which this calculation left to the potential. The search tries no hop longer than 6.3 Å, and the 0.87 eV hop is nearly that long, so it may have missed a lower path.", "The barrier isn't corrected for the strain between the defect and its periodic copies, which is often worth 0.1 eV. The potential's correction, from a cell of 256 atoms (20.6 Å), wasn't applied, since not every form and saddle could be followed into that cell.", "On the potential's vacancy and saddle, r²SCAN+rVV10 found forces of 0.04 eV/Å (rms), for which the change from relaxing, under 0.02 eV, was only estimated.", "Of 6 candidate hops, the potential has a finished band for each. With no correction for the cell's size, it has the limiting hop's top at 0.91 eV. The lowest hops that this calculation left to the potential are one of 4.30 Å along a, with its top at 0.59 eV; one of 4.43 Å, at 0.60 eV; one of 4.09 Å along a, at 0.68 eV.", "The easiest path, which crosses the crystal in the ac plane, takes 0.60 eV with a size correction, by a calculation that rests partly on structures which only the potential relaxed.", "To the potential this lattice is squeezed, with a mean pressure of 1.0 GPa, which can shift its own values.", "In the supercell the potential has 0.60 eV for the saddle that limits its own easiest path, and on the same structures, with no atom moved, a second potential, PET-OMat, has 0.61 eV."]}, "run_times": {"this_property": ["The learned potential PET-MAD, relaxations and nudged elastic bands for a vacancy's hops, then single points of the smaller cell in PET-OMat (63 atoms, at least 6 paths, minima and saddles relaxed again with 255 atoms): 6.5 min on 16 vCPUs (AMD EPYC).", "The learned potential PET-MAD, finite-difference Hessian to precondition DFT's steps, 2 runs (63 atoms): 56 to 61 s each on 4 vCPUs (AMD EPYC).", "r²SCAN+rVV10 single point, 2 runs (63 atoms, 32 k-points): 2.2 to 2.4 min each on 16 vCPUs (AMD EPYC).", "Together these used 3.1 vCPU-hours."]}}